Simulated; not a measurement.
{"formula": "SrPdAl6", "space_group": "P4/mmm", "property": "relaxed structure and formation energy", "method": {"name": "r²SCAN", "program": "dft", "known_error": "On alloys and other crystals with few anions or none in our tests, it missed measured formation enthalpies by 0.05 eV per atom and volumes by 1.5% on average. Its competing phases and elements may have used one too. Put on one zero, their energies agreed within 0.13 meV per atom in nine of ten, but about one magnetic run in fifty ended in another state."}, "notes": ["A learned potential took the relaxation's first steps, and DFT finished it. No distortion of lower symmetry was looked for, except any that an order of spins or orbitals brings, so the crystal may be unstable against one.", "The hull is built from a list of measured and predicted phases of these elements, in the same method. Most of those were relaxed by a learned potential and then loosely by DFT, which in a few left the potential's cell as it was.", "In our tests the cohesive energies of 22 transition metals missed by 0.4 eV per atom on average, and a compound carries its elements' errors in proportion.", "The states at the Fermi level are averaged over about 0.1 eV.", "A label such as Al1 counts that element's sites, in the structure's order.", "The formation energy is relative to fcc Sr (ferromagnetic in r²SCAN, unlike the real metal; the moments lower that metal by about 8 meV per Sr atom), fcc Pd (ferromagnetic in r²SCAN, unlike the real metal; the moments lower that metal by about 10 meV per Pd atom) and fcc Al.", "Our list of phases has no other structure of this formula, so none was compared."], "values": {"formation_energy_eV_per_atom": -0.425, "energy_above_hull_meV_per_atom": 0, "cohesive_energy_eV_per_atom": 3.86, "band_gap_eV": 0.0, "states_at_fermi_level_per_eV_per_atom": 0.24, "unenhanced_sommerfeld_coefficient_mJ_per_K2_per_mol_of_atoms": 0.58, "density_g_per_cm3": 3.7, "volume_Å3_per_atom": 19.97, "magnetic_order": "none", "dimensions_of_bonding": 3, "is_polar": false, "nearest_neighbours_Å": {"Pd–Al": 2.58, "Al–Al": 2.59, "Sr–Al": 3.33}, "neighbours": {"Sr": "16 Al (8 at 3.33 and 8 at 3.58 Å)", "Pd": "8 Al at 2.58 Å [cube]", "Al1": "5 Al (1 at 2.59 and 4 at 2.67 Å) and 4 Sr at 3.33 Å", "Al2": "2 Pd at 2.58 Å, 7 Al (2 at 2.67, 1 at 2.77 and 4 at 3.07 Å) and 2 Sr at 3.58 Å"}, "lowest_mixture_of_other_formulas": [{"formula": "SrPd2Al8", "space_group": "C2/m", "share_of_atoms": 0.688, "formation_energy_eV_per_atom": -0.494, "structure_is_by_analogy": true}, {"formula": "SrAl4", "space_group": "I4/mmm", "share_of_atoms": 0.312, "formation_energy_eV_per_atom": -0.26, "structure_is_from": "the Materials Project"}], "energy_above_that_mixture_meV_per_atom": -4}, "structure": {"cell": {"a": 4.343, "c": 8.468}, "sites": [["Sr", "1a", 0, 0, 0], ["Pd", "1b", 0, 0, 0.5], ["Al", "2h", 0.5, 0.5, 0.1527], ["Al", "4i", 0, 0.5, 0.3364]], "relaxed_in": "r²SCAN", "before_relaxation": {"source": "a calculated one from the Alexandria database", "space_group": "P4/mmm", "cell": {"a": 4.371, "c": 8.478}, "sites": [["Sr", "1a", 0, 0, 0], ["Pd", "1b", 0, 0, 0.5], ["Al", "2h", 0.5, 0.5, 0.1518], ["Al", "4i", 0, 0.5, 0.3354]]}}, "notes_on_the_results": {"notes": ["The relaxed crystal is itself among the listed phases, one from Alexandria.", "No moments survive from a start with parallel spins."]}, "run_times": {"relaxation_and_ground_state": ["The learned potential PET-MAD, first guess at the structure, which DFT may not use (8 atoms): 11 s on 4 vCPUs (AMD EPYC).", "r²SCAN single point, 4 runs (8 atoms): from 6 s (192 k-points, light settings) to 10 s (192 k-points, spin-polarised, light settings) on 4 vCPUs (AMD EPYC), summing to 35 s.", "r²SCAN relaxation (8 atoms, 216 k-points, 4 steps): 7 s on 4 vCPUs (AMD EPYC).", "r²SCAN relaxation (8 atoms, 512 k-points, 4 steps): 8 s on 16 vCPUs (AMD EPYC).", "r²SCAN single point with band energies (8 atoms, 294 k-points, bands at 148 k-points): 14 s on 4 vCPUs (AMD EPYC).", "Together these used 6.6 vCPU-minutes."]}}